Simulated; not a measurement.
{"formula": "Hf2B3", "space_group": "Cmcm", "property": "electric field gradients and quadrupole couplings", "method": {"name": "r²SCAN", "program": "dft", "known_error": "In our tests on 74 crystals, 83 quadrupole couplings of various elements lay typically 10% from the measured ones, and within 25% four times in five, though small ones can be far off."}, "notes": ["The gradients are for atoms at rest. Vzz is the tensor's principal value of largest size. A coupling is the size of eQVzz/h, for the isotope's tabulated quadrupole moment Q (Stone, IAEA, INDC(NDS)-0833, 2021). A site's number counts its element's sites in the structure's order.", "Spin–orbit coupling is left out, which can move the gradients at and beside Hf. In our tests it moved some heavy elements' by next to nothing, and Bi's in Bi₂Se₃ by over half."], "caution": "Some of these results are doubtful; see the notes after them.", "structure": {"cell": {"a": 3.479, "b": 20.104, "c": 3.168}, "sites": [["Hf", "4c", 0, 0.0678, 0.25], ["Hf", "4c", 0, 0.7976, 0.25], ["B", "4c", 0, 0.3868, 0.25], ["B", "4c", 0, 0.4774, 0.25], ["B", "4c", 0, 0.6601, 0.25]], "relaxed_in": "r²SCAN", "starting_structure": "a calculated one, made by putting other elements into a structure from the Materials Project or the Crystallography Open Database and relaxing it with the learned potential PET-OMat"}, "values": {"sites": {"Hf1": {"Vzz_1e21_V_per_m2": 9.92, "asymmetry": 0.11, "isotope": "177Hf", "quadrupole_coupling_size_MHz": 808, "highest_NQR_line_MHz": 173}, "Hf2": {"Vzz_1e21_V_per_m2": -13.9, "asymmetry": 0.01, "isotope": "177Hf", "quadrupole_coupling_size_MHz": 1133, "highest_NQR_line_MHz": 243}, "B1": {"Vzz_1e21_V_per_m2": 0.04}, "B2": {"Vzz_1e21_V_per_m2": -0.1, "asymmetry": 0.72, "Vzz_axis": "along b (towards a neighbouring B)", "isotope": "11B", "quadrupole_coupling_size_MHz": 0.097, "highest_NQR_line_MHz": 0.052}, "B3": {"Vzz_1e21_V_per_m2": -0.12, "asymmetry": 0.49, "Vzz_axis": "along a", "isotope": "11B", "quadrupole_coupling_size_MHz": 0.12, "highest_NQR_line_MHz": 0.062}}}, "ground_state": {"method": "r²SCAN", "program": "dft", "energy_above_hull_meV_per_atom": 7, "magnetic_order": "none"}, "notes_on_the_results": {"notes": ["By Löwdin's projections, B1's p orbital along the axis of Vzz holds 0.92 electrons, and the two across it 0.84 each on average; B2's p orbital along the axis of Vzz holds 0.85 electrons, and the two across it 0.88 each on average; B3's p orbital along the axis of Vzz holds 0.93 electrons, and the two across it 0.87 each on average. These counts move charge from anions to cations, so they compare only between sites with like neighbours, and to about 0.03 electron. In our tests an imbalance of under 0.2 electron followed the gradient poorly.", "At Hf1 and Hf2, a coarser mesh of k-points may change the gradient by up to a quarter, or by 0.04 × 10²¹ V/m² where it is small.", "At B1 the asymmetry comes out as 0.56, with Vzz along a, and 11B's coupling and highest NQR line as 0.038 and 0.02 MHz. Only Vzz is given as a value, and it shows only that the gradient is near zero, since in a metal so small a one may be mostly the k-mesh's noise."]}, "run_times": {"this_property": ["r²SCAN single point with electric field gradients, 2 runs (10 atoms): 14 s (1,836 k-points) and 30 s (3,328 k-points) on 16 vCPUs (AMD EPYC).", "r²SCAN single point (10 atoms, 832 k-points): 35 s on 4 vCPUs (AMD EPYC).", "Together these used 14 vCPU-minutes."]}}